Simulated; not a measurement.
{"title": "Dissociative adsorption, on bare Cu(100): H₂ dissociates at a bond to H", "sort": "dissociative adsorption", "process": "Steps of this sort occur in chemical vapour and atomic layer deposition. These molecules and this surface are one of many combinations that were calculated for comparison, and need not be a working process.", "equation": "H₂ → H* + H*", "notation": "A star marks what is bound to the surface.", "surface": "bare Cu(100)", "molecules": ["H₂, hydrogen"], "series": [{"series": "on several surfaces: H₂ dissociates at a bond to H", "what_changes": "the surface", "here": "bare Cu(100)"}, {"series": "on bare Cu(100): HY dissociates at a bond to H", "what_changes": "the molecule HY", "here": "H₂"}], "method": {"slab": "The slab was cut from the bulk crystal, with 4 atomic layers. The lowest 2 are held at the bulk's places. The cell has r²SCAN+rVV10's own lattice constants. For this record DFT relaxed all but the 32 held atoms of the slab's 64 (Cu₆₄), in a periodic cell of 10.07 by 10.07 Å at 90° (1.01 nm²) that is 22.5 Å high.", "dft": "Plane-wave PAW DFT in our DFT code, with a cutoff of 510 eV (around which the plane waves fade out), a 4×4 mesh of k-points shifted from Γ by 0.5 and 0.5 of a step, Gaussian smearing of 0.2 eV and a dipole correction. Each gas is one molecule in a box, at the same cutoff. Structures were converged on r²SCAN+rVV10's own forces, to 0.03 eV/Å unless a doubt says otherwise, by our optimiser, in which a learned potential only chooses the next point. Each energy is then a single point with a search for lower electronic states, magnetic ones included. The values in rev-vdW-DF2 and RPBE are such single points on r²SCAN+rVV10's structures, and not those methods' own minima or saddles. RPBE has no dispersion term, so can put a state that dispersion binds, as it does a large adsorbed molecule, far too high.", "search": "Paths were searched with the potential PET-MAD (PET-MAD-S 1.6, learned from r²SCAN without spin), with D3(BJ) added. From 3 choices of reacting atoms it relaxed 200 poses with the bonds half made, tried to climb from 12 of them to saddles, and drove the bonds from 20 other starts, and found 29 paths, repeats included. The choices were of these sorts: over one Cu atom; with the molecule's H brought to a Cu atom bonded to eight Cu, and its H to a Cu atom bonded to eight Cu. A second learned potential made 136 further searches for saddles and relaxed 200 poses of the adsorbed gas. 9 of the lowest paths were then tried in DFT. The record gives one that runs downhill from the gas if there is one, and otherwise the lowest, preferring those without side reactions. Each saddle has a negative curvature in DFT, and was followed down on both sides. A lower path, or another reaction altogether, may exist. Any barrier between the gas and the path's start wasn't searched for in DFT.", "zero_point_terms": "They are harmonic, from the vibrations of 4 atoms at and around the reacting bonds, with all the others held. Each is for r²SCAN+rVV10's own states, and needn't suit a method whose value is between others.", "warnings": "The optimiser's points go through the program's interface for dynamics, which can warn of a trajectory's energy whenever the search jumps to an unrelated structure. A real change of electronic state at a given structure shows against its single point, and is then listed as a doubt."}, "known_errors": ["This sort of step missed our check against measurements. Against 10 barriers from the gas to the dissociation of H₂, CH₄ and NH₃ on elemental metals, derived from experiments, r²SCAN+rVV10 was off by 0.34 eV on average (55% of their mean size), and too low in 9. Of 24 differences over 0.3 eV between those cases, r²SCAN+rVV10 had the right sign in 24, and was off by 0.26 eV (35%) on average. Most of the references are for a rigid face, where ours relaxes. That of H₂ on Ru is on the way in from the gas, where ours is a later saddle. No precursor was checked.", "In 97 random steps of this kind, searched with one potential, a second search with twice the tries found a path more than 0.1 eV lower, or one with no barrier, in 16, where barriers averaged 0.9 eV. Three slower ones hadn't ended, and neither search can find a mechanism that wasn't among its routes.", "On our structures, mostly of non-metals, VASP's single points repeated 133 of r²SCAN+rVV10's barriers to 0.008 eV on average (1% of their mean size), and 159 reaction energies to 0.012 eV (1%). A finer k-mesh moved such values by under 0.01 eV on average (under 1%), and by 0.17 eV at most.", "Energies are electronic ones, extrapolated to no smearing, with no zero-point, thermal or entropy terms and no spin–orbit coupling. They hold for this slab and coverage, and the slab's size wasn't varied for this case."], "reacting_bonds": {"site_and_mechanism": "with the molecule's H brought to a Cu atom bonded to eight Cu, and its H to a Cu atom bonded to eight Cu", "bonds_to_break": ["H66–H65"], "pairs_that_the_search_drew_together": ["H66–Cu64", "H65–Cu49"]}, "outcome": "One saddle was found on the path.", "values": [{"quantity": "barrier", "definition": "The energy of the saddle less that of the path's start. That minimum lies above the reactants apart in rev-vdW-DF2, so there the rise from the gas is larger.", "eV": {"r²SCAN+rVV10": 0.32, "rev-vdW-DF2": 0.39, "RPBE": 0.43}, "agreement": "The slab's 2 methods with dispersion span 0.07 eV, or 22% of r²SCAN+rVV10's value.", "zero_point_term_to_add_eV": {"r²SCAN+rVV10": -0.09}}, {"quantity": "saddle's energy from the gas", "definition": "The energy of the saddle less that of the reactants apart. It's negative where the saddle lies below the gas's level.", "eV": {"r²SCAN+rVV10": 0.23, "rev-vdW-DF2": 0.44, "RPBE": 0.69}, "agreement": "The slab's 2 methods with dispersion agree on the sign, and span 0.21 eV, or 91% of r²SCAN+rVV10's value. RPBE, without dispersion, has the same sign as r²SCAN+rVV10.", "zero_point_term_to_add_eV": {"r²SCAN+rVV10": -0.01}}, {"quantity": "reverse barrier", "definition": "The energy of the saddle less that of the path's end.", "eV": {"r²SCAN+rVV10": 0.88, "rev-vdW-DF2": 0.75, "RPBE": 0.79}, "agreement": "The slab's 2 methods with dispersion span 0.13 eV, or 15% of r²SCAN+rVV10's value.", "zero_point_term_to_add_eV": {"r²SCAN+rVV10": 0.04}}, {"quantity": "largest rise", "definition": "Each method's own largest rise from one state to a later one, between the reactants and the products, among the states that it calculated. In r²SCAN+rVV10 it's from the path's start to the saddle.", "eV": {"r²SCAN+rVV10": 0.32, "rev-vdW-DF2": 0.44, "RPBE": 0.69}, "agreement": "The slab's 2 methods with dispersion span 0.12 eV, or 38% of r²SCAN+rVV10's value.", "zero_point_term_to_add_eV": {"r²SCAN+rVV10": -0.09}}, {"quantity": "adsorption energy", "definition": "The energy of the path's start less that of the reactants apart. It's negative where the gas binds, before it reacts. Only places near the reacting sites were searched.", "eV": {"r²SCAN+rVV10": -0.08, "rev-vdW-DF2": 0.05, "RPBE": 0.26}, "agreement": "The slab's 2 methods with dispersion disagree on the sign, and span 0.13 eV. RPBE, without dispersion, has the opposite sign to r²SCAN+rVV10.", "zero_point_term_to_add_eV": {"r²SCAN+rVV10": 0.07}}, {"quantity": "reaction energy", "definition": "The energy of the path's end less that of the reactants apart. It's negative where the step releases energy. The product is the minimum in which this path ends, and may not be the lowest.", "eV": {"r²SCAN+rVV10": -0.64, "rev-vdW-DF2": -0.31, "RPBE": -0.1}, "agreement": "The slab's 2 methods with dispersion agree on the sign, and span 0.33 eV, or 52% of r²SCAN+rVV10's value. RPBE, without dispersion, has the same sign as r²SCAN+rVV10.", "zero_point_term_to_add_eV": {"r²SCAN+rVV10": -0.05}}], "rate_constants": {"about": "log₁₀ of rates in s⁻¹ over one saddle at one site, by harmonic transition-state theory. Each takes its method's energies, and r²SCAN+rVV10's quantum vibrations of the atoms that the zero-point terms cover, with those under 50 cm⁻¹ raised to that. The spread is that of the methods with dispersion. It isn't the whole error, since tunnelling, other paths, anharmonic motion and the other atoms' entropy are left out. None is given where a barrier is too low for the theory, or from a molecule that the method binds by under 3kT. They haven't been checked against measurements, and aren't rates of growth or etching.", "tables": [{"of": "From the gas over the saddle. It's for a free site and an ideal gas at 1 Torr, and holds while adsorbed molecules mostly desorb again. None is given where they would mostly fill the site.", "rates": [{"celsius": 100, "log10_per_second": {"r²SCAN+rVV10": 1.7, "rev-vdW-DF2": -1.2, "RPBE": -4.5}, "spread_in_decades": 2.9}, {"celsius": 200, "log10_per_second": {"r²SCAN+rVV10": 2.2, "rev-vdW-DF2": -0.1, "RPBE": -2.7}, "spread_in_decades": 2.3}, {"celsius": 300, "log10_per_second": {"r²SCAN+rVV10": 2.5, "rev-vdW-DF2": 0.7, "RPBE": -1.5}, "spread_in_decades": 1.8}, {"celsius": 400, "log10_per_second": {"r²SCAN+rVV10": 2.8, "rev-vdW-DF2": 1.2, "RPBE": -0.6}, "spread_in_decades": 1.6}]}, {"of": "Backwards from the path's end over the saddle.", "rates": [{"celsius": 100, "log10_per_second": {"r²SCAN+rVV10": 0.5, "rev-vdW-DF2": 2.1, "RPBE": 1.6}, "spread_in_decades": 1.6}, {"celsius": 200, "log10_per_second": {"r²SCAN+rVV10": 3.1, "rev-vdW-DF2": 4.4, "RPBE": 4.0}, "spread_in_decades": 1.3}, {"celsius": 300, "log10_per_second": {"r²SCAN+rVV10": 4.8, "rev-vdW-DF2": 5.9, "RPBE": 5.6}, "spread_in_decades": 1.1}, {"celsius": 400, "log10_per_second": {"r²SCAN+rVV10": 6.0, "rev-vdW-DF2": 7.0, "RPBE": 6.7}, "spread_in_decades": 1.0}]}]}, "notes": ["A separate search over sites and conformers found no product of this equation alone that lies more than 0.05 eV below this path's."], "states": {"about": "All of these are r²SCAN+rVV10's, unless a key names another method. An atom's number is its place in the cell, and a bonded neighbour is any atom within about 1.3 times the sum of the covalent radii, which at a saddle can be a mere contact. Energies count from the surface before the step, with any arriving gas far away. An imaginary wavenumber is from DFT's curvature along a direction that the optimiser's model gave, so its size is a lower limit. Stiff vibrations are the harmonic ones above 1300 cm⁻¹, of the atoms around the reacting bonds alone. Where a molecule has no bound empty level, its LUMO is a state of its box. A d band's centre is taken from 10 eV below the Fermi level to 5 eV above. The dipole is the whole cell's, and is positive where its positive end is on top.", "in_order": [{"state": "the surface before the step", "is": "a minimum", "bonded_neighbours_Å": {"Cu49": "8 Cu at 2.49 to 2.52", "Cu64": "8 Cu at 2.49 to 2.52"}, "bader_charges_e": {"Cu49": -0.02, "Cu64": -0.02}, "work_function_eV": 4.66, "d_band_centres_from_the_fermi_level_eV": {"Cu49": -2.52, "Cu64": -2.52}, "dipole_e_Å": 0.01}, {"state": "the arriving gas", "is": "a molecule of H₂", "lengths_Å": {"H66–H65": 0.74}, "stiff_vibrations_per_cm": [4432], "bonded_neighbours_Å": {"H65": "H66 0.74", "H66": "H65 0.74"}, "bader_charges_e": {"H65": 0.0, "H66": 0.0}, "homo_lumo_gap_eV": {"r²SCAN+rVV10": 10.91}}, {"state": "the path's start", "is": "a minimum", "energy_eV": -0.08, "lengths_Å": {"H66–H65": 0.79, "H66–Cu64": 3.69, "H65–Cu49": 1.81}, "stiff_vibrations_per_cm": [3671], "bonded_neighbours_Å": {"Cu49": "H65 1.81, H66 1.81, 8 Cu at 2.54 to 2.55", "Cu64": "8 Cu at 2.48 to 2.52", "H65": "H66 0.79, Cu49 1.81", "H66": "H65 0.79, Cu49 1.81"}, "bader_charges_e": {"Cu49": 0.1, "Cu64": -0.03, "H65": -0.01, "H66": -0.01, "sum over the atoms from the gas": -0.02}, "work_function_eV": 4.43, "dipole_e_Å": 0.13, "other_bonds_since_the_reactants": "Cu49–H66 formed"}, {"state": "the saddle", "is": "a saddle", "energy_eV": 0.23, "lengths_Å": {"H66–H65": 1.08, "H66–Cu64": 3.42, "H65–Cu49": 1.63}, "imaginary_wavenumber_per_cm": 908, "stiff_vibrations_per_cm": [1357, 1385], "bonded_neighbours_Å": {"Cu49": "H65 1.63, H66 1.63, 8 Cu at 2.50 to 2.58", "Cu64": "8 Cu at 2.48 to 2.52", "H65": "Cu49 1.63", "H66": "Cu49 1.63"}, "bader_charges_e": {"Cu49": 0.13, "Cu64": -0.02, "H65": -0.11, "H66": -0.11, "sum over the atoms from the gas": -0.22}, "work_function_eV": 4.6, "dipole_e_Å": 0.03}, {"state": "the path's end", "is": "a minimum", "energy_eV": -0.64, "lengths_Å": {"H66–H65": 3.47, "H66–Cu64": 1.91, "H65–Cu49": 1.83}, "bonded_neighbours_Å": {"Cu49": "H66 1.83, H65 1.83, 8 Cu at 2.50 to 2.56", "Cu64": "8 Cu at 2.49 to 2.54", "H65": "Cu49 1.83", "H66": "Cu49 1.83"}, "bader_charges_e": {"Cu49": 0.15, "Cu64": 0.06, "H65": -0.3, "H66": -0.3, "sum over the atoms from the gas": -0.6}, "work_function_eV": 4.67, "dipole_e_Å": 0.0, "other_bonds_since_the_reactants": "Cu49–H66 formed"}]}, "structures": {"about": "Positions in Å of the reacting groups and the atoms that hold them, with the vacuum along +z. The slab is periodic in its plane, so two bonded atoms may be printed a cell apart. The minima and saddles are r²SCAN+rVV10's.", "the path's start": "Cu49 5.03 5.03 11.42; Cu64 2.52 2.52 11.31; H65 5.32 5.31 13.19; H66 4.77 4.75 13.20", "the saddle": "Cu49 5.03 5.04 11.40; Cu64 2.51 2.52 11.31; H65 6.14 4.69 12.53; H66 5.38 3.93 12.54", "the path's end": "Cu49 5.04 5.03 11.39; Cu64 2.53 2.53 11.35; H65 6.27 6.26 11.98; H66 3.81 3.80 11.98"}, "run_times": ["search for the step's paths with the learned potential PET-MAD and D3(BJ) (66 atoms): 499 s on 16 vCPUs (AMD EPYC).", "first guesses at the step's saddles with the learned potential PET-MAD and D3(BJ) (66 atoms): 119 s on 16 vCPUs (Intel Xeon).", "searches for saddles and their ends with a learned potential, and not DFT, 3 runs (66 atoms): 8 to 56 s each on one shared H100.", "turning groups about their bonds, with no energies: 2 s on 4 vCPUs (Intel Xeon).", "relaxations with a learned potential, and not DFT, 2 runs (66 atoms): 8 to 40 s each on one shared H100.", "checks of the proposed structures with the learned potential PET-MAD and D3(BJ), 2 runs (66 atoms): 11 to 68 s each on 8 vCPUs (AMD EPYC).", "r²SCAN+rVV10 relaxation in our DFT code, with the learned potential PET-MAD choosing the steps, 8 runs (64 to 66 atoms): 71 to 253 s each on 16 vCPUs (AMD EPYC).", "r²SCAN+rVV10 single point in our DFT code, with a search for lower electronic states, 11 runs (64 to 66 atoms): 359 to 419 s each on 16 vCPUs (AMD EPYC).", "r²SCAN+rVV10 relaxation of a molecule in our DFT code, with the learned potential PET-MAD choosing the steps (2 atoms): 11 s on 8 vCPUs (AMD EPYC).", "r²SCAN+rVV10 single point of a molecule in our DFT code, with a search for lower electronic states (2 atoms): 13 s on 8 vCPUs (AMD EPYC).", "r²SCAN+rVV10 search for saddles and their ends in our DFT code, with the learned potential PET-MAD choosing the steps (66 atoms): 3,171 s on 16 vCPUs (AMD EPYC).", "search for the lowest product with the learned potential PET-MAD and D3(BJ) (66 atoms): 180 s on 16 vCPUs (AMD EPYC).", "rev-vdW-DF2 single point of a molecule in our DFT code, with a search for lower electronic states (2 atoms): 9 s on 8 vCPUs (AMD EPYC).", "RPBE single point of a molecule in our DFT code, with a search for lower electronic states (2 atoms): 5 s on 8 vCPUs (AMD EPYC).", "rev-vdW-DF2 single point in our DFT code, with a search for lower electronic states (64 atoms): 238 s on 16 vCPUs (AMD EPYC).", "RPBE single point in our DFT code, with a search for lower electronic states (64 atoms): 274 s on 16 vCPUs (AMD EPYC).", "rev-vdW-DF2 single points on 3 structures in our DFT code, with a search for lower electronic states (66 atoms): 727 s on 16 vCPUs (AMD EPYC).", "RPBE single points on 3 structures in our DFT code, with a search for lower electronic states (66 atoms): 761 s on 16 vCPUs (AMD EPYC).", "r²SCAN+rVV10 force constants by finite differences in our DFT code, 4 runs (64 to 66 atoms): 265 to 825 s each on 16 vCPUs (AMD EPYC).", "r²SCAN+rVV10 force constants by finite differences in our DFT code (2 atoms): 19 s on 8 vCPUs (AMD EPYC)."]}